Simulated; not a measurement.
{"formula": "SrCaCuGa", "space_group": "Amm2", "property": "electric field gradients and quadrupole couplings", "method": {"name": "r²SCAN", "program": "dft", "known_error": "In our tests on 74 crystals, 83 quadrupole couplings of various elements lay typically 10% from the measured ones, and within 25% four times in five, though small ones can be far off."}, "notes": ["The gradients are for atoms at rest. Vzz is the tensor's principal value of largest size. A coupling is the size of eQVzz/h, for the isotope's tabulated quadrupole moment Q (Stone, IAEA, INDC(NDS)-0833, 2021)."], "caution": "Some of these results are doubtful; see the notes after them.", "structure": {"cell": {"a": 4.395, "b": 4.794, "c": 10.447}, "sites": [["Sr", "2a", 0, 0, 0], ["Ca", "2b", 0.5, 0, 0.2918], ["Cu", "2a", 0, 0, 0.7], ["Ga", "2b", 0.5, 0, 0.6067]], "relaxed_in": "r²SCAN", "starting_structure": "a calculated one from the Alexandria database"}, "values": {"sites": {"Sr": {"Vzz_1e21_V_per_m2": -2.68, "asymmetry": 0.28, "isotope": "87Sr", "quadrupole_coupling_size_MHz": 19.7, "highest_NQR_line_MHz": 3.27}, "Ca": {"Vzz_1e21_V_per_m2": 1.6, "asymmetry": 0.83, "isotope": "43Ca", "quadrupole_coupling_size_MHz": 1.58, "highest_NQR_line_MHz": 0.313}, "Cu": {"Vzz_1e21_V_per_m2": -4.59, "asymmetry": 0.71, "Vzz_axis": "along a", "isotope": "63Cu", "quadrupole_coupling_size_MHz": 24.4, "highest_NQR_line_MHz": 13.2}, "Ga": {"Vzz_1e21_V_per_m2": -2.65, "asymmetry": 0.74, "isotope": "69Ga", "quadrupole_coupling_size_MHz": 11.0, "highest_NQR_line_MHz": 5.96}}}, "ground_state": {"method": "r²SCAN", "program": "dft", "energy_above_hull_meV_per_atom": 47, "magnetic_order": "none"}, "notes_on_the_results": {"notes": ["By Löwdin's projections, Cu's d orbitals hold 9.74 electrons, and dxy + dx²−y² − (dxz + dyz)/2 − dz² is +0.05, with z along the axis of Vzz. These counts move charge from anions to cations, so they compare only between sites with like neighbours, and to about 0.03 electron. A positive imbalance makes Vzz more positive, but uneven p orbitals, which aren't counted, often outweigh it.", "At Sr, Ca and Ga, a coarser mesh of k-points may change the gradient by up to a quarter, or by 0.04 × 10²¹ V/m² where it is small.", "Where the asymmetry is near 1, Vzz's sign and axis say little."]}, "run_times": {"this_property": ["r²SCAN single point with electric field gradients, 2 runs (4 atoms): 23 s (3,744 k-points) and 47 s (9,216 k-points) on 16 vCPUs (AMD EPYC).", "r²SCAN single point (4 atoms, 2,000 k-points): 78 s on 4 vCPUs (Intel Xeon).", "Together these used 24 vCPU-minutes."]}}